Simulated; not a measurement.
{"formula": "CdSiP2", "space_group": "I-42d", "property": "the band gap in LAK, TASK, mTASK or HLE17, semilocal stand-ins for a hybrid", "method": {"name": "a meta-GGA made for gaps, starting from the crystal as relaxed in r²SCAN", "program": "VASP 6.6.1", "settings": {"functional": "mTASK"}, "run_in": "mTASK", "in_general": "Each meta-GGA is self-consistent on the ground state's structure and magnetic order, without spin–orbit coupling. In our tests against measured gaps, mean errors for s–p semiconductors and wide-gap insulators were: TASK +0.1 and −0.5 eV, mTASK +0.4 and +0.5, LAK −0.2 and −2.4, HLE17 −0.3 and −1.7, and r²SCAN −0.6 and −2.5. All were low for oxides with empty d shells, and TASK averaged −0.7 in oxides and fluorides. VASP gives the levels, and our own scripts find the band edges. Any check in GPAW calls Libxc through a wrapper of our own for LAK and HLE17, and makes some of its PAW files afresh."}, "values": {"band_gap_in_mTASK_in_eV": 2.35, "excess_of_the_least_direct_gap_over_the_band_gap_in_mTASK_in_eV": 0}, "structure": {"cell": {"a": 5.696, "c": 10.476}, "sites": [["Cd", "4a", 0, 0, 0], ["Si", "4b", 0, 0, 0.5], ["P", "8d", 0.2963, 0.25, 0.125]], "relaxed_in": "r²SCAN", "starting_structure": "a calculated one from the Open Quantum Materials Database"}, "notes_on_the_results": {"notes": ["Band gap in mTASK, by VASP, on the structure that r²SCAN gave: 2.35 eV, direct, at Γ.", "Band gap in r²SCAN itself, by our DFT code in the ground state: 1.60 eV, direct, at Γ."]}, "run_times": {"this_calculation": ["VASP, mTASK ground state and band-edge search (8 atoms, 75 k-points): 80 s on 16 vCPUs (Intel Xeon)."]}}